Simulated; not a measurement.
{"formula": "C2H6OS", "space_group": "P2_1/c", "property": "electric field gradients and quadrupole couplings", "method": {"name": "r²SCAN+rVV10", "program": "dft", "known_error": "In our tests on 74 crystals, 83 quadrupole couplings of various elements lay typically 10% from the measured ones, and within 25% four times in five, though small ones can be far off."}, "notes": ["The gradients are for atoms at rest. Vzz is the tensor's principal value of largest size. A coupling is the size of eQVzz/h, for the isotope's tabulated quadrupole moment Q (Stone, IAEA, INDC(NDS)-0833, 2021). A site's number counts its element's sites in the structure's order.", "Our tests had no ²H. Where water or a CH₃, NH₃ or NH₄ group turns, a measured coupling is an average, and can be far smaller.", "The remaining notes are on the crystal's structure and ground state.", "In a crystal of molecules, the gap in r²SCAN+rVV10 was typically 35 to 45% narrower than by G₀W₀ in our tests."], "values": {"sites": {"C1": {"Vzz_1e21_V_per_m2": 2.31, "asymmetry": 0.11}, "C2": {"Vzz_1e21_V_per_m2": 2.01, "asymmetry": 0.07}, "H1": {"Vzz_1e21_V_per_m2": 2.7, "asymmetry": 0.02, "isotope": "2H", "quadrupole_coupling_size_MHz": 0.187, "highest_NQR_line_MHz": 0.141}, "H2": {"Vzz_1e21_V_per_m2": 2.67, "asymmetry": 0.03, "isotope": "2H", "quadrupole_coupling_size_MHz": 0.184, "highest_NQR_line_MHz": 0.14}, "H3": {"Vzz_1e21_V_per_m2": 2.64, "asymmetry": 0.03, "isotope": "2H", "quadrupole_coupling_size_MHz": 0.182, "highest_NQR_line_MHz": 0.138}, "H4": {"Vzz_1e21_V_per_m2": 2.6, "asymmetry": 0.03, "isotope": "2H", "quadrupole_coupling_size_MHz": 0.179, "highest_NQR_line_MHz": 0.136}, "H5": {"Vzz_1e21_V_per_m2": 2.8, "asymmetry": 0.03, "isotope": "2H", "quadrupole_coupling_size_MHz": 0.193, "highest_NQR_line_MHz": 0.146}, "H6": {"Vzz_1e21_V_per_m2": 2.76, "asymmetry": 0.02, "isotope": "2H", "quadrupole_coupling_size_MHz": 0.191, "highest_NQR_line_MHz": 0.144}, "O": {"Vzz_1e21_V_per_m2": 16.5, "asymmetry": 0.25, "Vzz_axis": "towards a neighbouring S", "isotope": "17O", "quadrupole_coupling_size_MHz": 10.2, "highest_NQR_line_MHz": 3.02}, "S": {"Vzz_1e21_V_per_m2": -19.6, "asymmetry": 0.3, "isotope": "33S", "quadrupole_coupling_size_MHz": 32.9, "highest_NQR_line_MHz": 16.7}}}, "structure": {"cell": {"a": 5.199, "b": 6.662, "c": 10.977, "beta": 94.75}, "sites": [["C", "4e", 0.1812, 0.069, 0.3728], ["C", "4e", 0.2082, 0.669, 0.4088], ["H", "4e", 0.0026, 0.17, 0.0993], ["H", "4e", 0.0281, 0.5505, 0.1347], ["H", "4e", 0.2354, 0.1972, 0.3187], ["H", "4e", 0.2591, 0.0811, 0.4681], ["H", "4e", 0.2807, 0.5244, 0.3804], ["H", "4e", 0.2841, 0.707, 0.5017], ["O", "4e", 0.394, 0.1305, 0.6684], ["S", "4e", 0.3168, 0.6464, 0.8051]], "relaxed_in": "r²SCAN+rVV10", "starting_structure": "a measured one, of the deuterated compound, from the Crystallography Open Database"}, "ground_state": {"method": "r²SCAN+rVV10", "program": "dft", "energy_above_hull_meV_per_atom": 153, "magnetic_order": "none"}, "notes_on_the_results": {"notes": ["By Löwdin's projections, O's p orbital along the axis of Vzz holds 1.37 electrons, and the two across it 1.81 each on average. These counts move charge from anions to cations, so they compare only between sites with like neighbours, and to about 0.03 electron. In our tests such counts followed large changes of a gradient, but not always those of about 10%."]}, "run_times": {"this_property": ["r²SCAN+rVV10 single point with electric field gradients (40 atoms, 108 k-points): 12 s on 16 vCPUs (AMD EPYC).", "r²SCAN+rVV10 single point (40 atoms, 108 k-points): 13 s on 16 vCPUs (AMD EPYC).", "Together these used 6.7 vCPU-minutes."]}}